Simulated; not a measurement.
{"formula": "CaMn2B6", "space_group": "Immm", "property": "relaxed structure and formation energy", "method": {"name": "r²SCAN", "program": "dft", "known_error": "On magnetic metals in our tests, it missed measured formation enthalpies by 0.08 eV per atom and volumes by 2% on average. Its competing phases and elements may have used any of our builds. Put on one zero, their energies agreed within 0.13 meV per atom in nine of ten, but about one magnetic run in fifty ended in another state."}, "notes": ["A learned potential took the relaxation's first steps, and DFT finished it. No distortion of lower symmetry was looked for, except any that an order of spins or orbitals brings, so the crystal may be unstable against one.", "The hull is built from a list of measured and predicted phases of these elements, in the same method. Most of those were relaxed by a learned potential and then loosely by DFT, which in a few left the potential's cell as it was.", "In our tests the cohesive energies of 22 transition metals missed by 0.4 eV per atom on average, and a compound carries its elements' errors in proportion.", "The states at the Fermi level are averaged over about 0.1 eV.", "A label such as B1 counts that element's sites, in the structure's order.", "Our list of phases has no other structure of this formula, so none was compared.", "r²SCAN can give a metal moments that are too large, or that the real one lacks, and can choose the wrong order."], "structure": {"cell": {"a": 3.066, "b": 6.56, "c": 8.244}, "sites": [["Ca", "2a", 0, 0, 0], ["Mn", "4j", 0.5, 0, 0.3417], ["B", "4h", 0, 0.1368, 0.5], ["B", "8l", 0, 0.2327, 0.3024]], "relaxed_in": "r²SCAN", "before_relaxation": {"source": "a calculated one from the Open Quantum Materials Database", "space_group": "Immm", "cell": {"a": 3.058, "b": 6.416, "c": 8.244}, "sites": [["Ca", "2a", 0, 0, 0], ["Mn", "4j", 0.5, 0, 0.3435], ["B", "4h", 0, 0.1378, 0.5], ["B", "8l", 0, 0.2362, 0.3032]]}}, "values": {"formation_energy_eV_per_atom": -0.456, "energy_above_hull_meV_per_atom": 11, "cohesive_energy_eV_per_atom": 5.53, "band_gap_eV": 0.0, "states_at_fermi_level_per_eV_per_atom": 0.22, "unenhanced_sommerfeld_coefficient_mJ_per_K2_per_mol_of_atoms": 0.53, "density_g_per_cm3": 4.3, "volume_Å3_per_atom": 9.21, "magnetic_order": "antiferromagnetic", "kind_of_order_is_decided_in_this_method": true, "net_moment_μB_per_formula_unit": 0.0, "dimensions_of_bonding": 3, "is_polar": false, "nearest_neighbours_Å": {"B–B": 1.75, "Mn–B": 2.12, "Ca–B": 2.83}, "neighbours": {"Ca": "16 B (4 at 2.83, 8 at 2.84 and 4 at 2.92 Å), 2 Ca at 3.07 Å and 4 Mn at 3.21 Å", "Mn": "10 B (2 at 2.12, 4 at 2.19 and 4 at 2.20 Å), 3 Mn (1 at 2.61 and 2 at 3.07 Å) and 2 Ca at 3.21 Å", "B1": "3 B (2 at 1.75 and 1 at 1.80 Å), 4 Mn at 2.20 Å and 2 Ca at 2.83 Å", "B2": "3 B (1 at 1.75 and 2 at 1.77 Å), 3 Mn (1 at 2.12 and 2 at 2.19 Å) and 3 Ca (2 at 2.84 and 1 at 2.92 Å)"}, "lowest_mixture_of_other_formulas": [{"formula": "CaB4", "space_group": "P4/mbm", "share_of_atoms": 0.556, "formation_energy_eV_per_atom": -0.466, "structure_is_from": "the Materials Project"}, {"formula": "MnB", "space_group": "Pnma", "share_of_atoms": 0.444, "formation_energy_eV_per_atom": -0.468, "structure_is_from": "the Materials Project"}], "energy_above_that_mixture_meV_per_atom": 11}, "notes_on_the_results": {"notes": ["The formation energy is relative to fcc Ca, antiferromagnetic δ-Mn (lower in r²SCAN than its usual form) and α-rhombohedral B.", "The relaxed crystal is itself among the listed phases, one from OQMD.", "Its electrons could fill whole bands, but these overlap the next by at least 1.28 eV."]}, "run_times": {"relaxation_and_ground_state": ["The learned potential PET-OMat, first guess at the structure, which DFT may not use (9 atoms): 11 s on 4 vCPUs (AMD EPYC).", "r²SCAN single point, 8 runs (9 atoms): from 8 s (135 k-points, spin-polarised) to 20 s (640 k-points, spin-polarised, light settings) on 4 vCPUs (AMD EPYC), summing to 1.9 min.", "r²SCAN single point, 13 runs (spin-polarised): from 7 s (18 atoms, 270 k-points, light settings) to 13 s (18 atoms, 320 k-points, light settings) on 16 vCPUs (AMD EPYC), summing to 2.4 min.", "r²SCAN relaxation, 3 runs (spin-polarised): from 10 s (9 atoms, 540 k-points, 6 steps) to 18 s (18 atoms, 245 k-points, 6 steps) on 16 vCPUs (AMD EPYC), summing to 41 s.", "r²SCAN single point with band energies (18 atoms, 540 k-points, bands at 254 k-points, spin-polarised): 22 s on 16 vCPUs (AMD EPYC).", "Together these used 63 vCPU-minutes."]}}